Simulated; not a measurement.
{"formula": "Ir", "space_group": "Fm-3m", "property": "sound speeds, the Debye temperature, and rough estimates of the thermal conductivity", "method": {"name": "Christoffel's equation for sound, starting from the crystal as relaxed in LAK", "program": "VASP 6.6.1", "run_in": "LAK", "by_quantity": ["Debye temperature, longitudinal speed of sound, transverse speed of sound: LAK, from the elastic constants"], "in_general": "The elastic constants, from strained cells in the ground state's own method, give the speeds and the Debye temperature. Cahill's model gives the conductivity of a glass, and Slack's formula a rough one for the crystal, with no scattering calculated and the anharmonicity guessed from Poisson's ratio. In our test on 51 measured crystals, with r²SCAN's elastic constants, Slack's was typically off by a factor of 2.6, either way. The ground state's own program gives the stresses. Our own scripts fit the elastic constants to them, and apply the published formulas."}, "values": {"longitudinal_sound_speed_of_a_polycrystal_in_km/s": 5.36, "shear_sound_speed_of_a_polycrystal_in_km/s": 3.19, "Debye_mean_of_the_sound_speeds_in_km/s": 3.52, "highest_sound_speed_in_any_direction_in_km/s": 5.54, "lowest_sound_speed_in_any_direction_in_km/s": 2.88, "acoustic_impedance_of_a_polycrystal_in_MRayl": 117.6, "Debye_temperature_from_the_elastic_constants_in_K": 429, "least_lattice_thermal_conductivity_at_300_K_by_Cahill's_model_in_W/(m_K)": 0.97, "lattice_thermal_conductivity_at_300_K_by_Slack's_formula_in_W/(m_K)": null}, "structure": {"cell": {"a": 3.875}, "sites": [["Ir", "4a", 0, 0, 0]], "relaxed_in": "LAK", "starting_structure": "a measured one from the Crystallography Open Database"}, "notes_on_the_results": {"notes": ["Sound, from the elastic constants by VASP's LAK: in a polycrystal 5.36 km/s lengthwise and 3.19 in shear, from a bulk modulus of 333 GPa, a shear modulus of 223 GPa and a density of 21.94 g/cm³. Its acoustic impedance is 117.6 MRayl.", "The three waves' speeds in km/s are 5.13, 3.41 and 3.41 along a. Over all directions they range from 2.88 to 5.54.", "Debye temperature: 429 K, from a mean speed of 3.52 km/s, which is over the single crystal's directions and weights the slowest waves most.", "Cahill's model gives 0.97 W/(m K) at 300 K for the conductivity that its lattice would have as a glass, which is roughly the least that it could have.", "In LAK it is a metal, whose electrons carry and scatter heat, so Slack's estimate is left out."]}, "run_times": {"this_calculation": ["The learned potential PET-OMat, finite-difference Hessian to precondition DFT's relaxation, 2 runs (1 atom): 1 s each on 4 vCPUs (AMD EPYC).", "VASP, LAK relaxation in a fixed cell for the elastic constants, 2 runs (1 atom, 30×30×30 k-mesh, 1 step): 2.4 to 2.9 min each on 16 vCPUs.", "Together these used 84 vCPU-minutes."]}}